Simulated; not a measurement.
{"formula": "FeCoGa", "space_group": "I4mm", "property": "band gap", "method": {"name": "HSE06, without phonons or spin–orbit coupling", "program": "dft", "known_error": "In our tests HSE06 closed several narrow gaps, of up to 0.3 eV, and an optical one of 0.75 eV. A zero can also be false where the real crystal has a lower symmetry."}, "notes": ["The remaining notes are on the crystal's structure and ground state.", "r²SCAN puts the magnetic metals Cr, Fe and Co too low in energy beside many of their compounds, so one that has been made can seem unstable, most of all where that element is among its competing phases.", "r²SCAN can give a metal moments that are too large, or that the real one lacks, and can choose the wrong order."], "values": {"band_gap_eV": 0.0}, "structure": {"cell": {"a": 2.898, "c": 8.673}, "sites": [["Fe", "2a", 0, 0, 0], ["Co", "2a", 0, 0, 0.3504], ["Ga", "2a", 0, 0, 0.6798]], "relaxed_in": "r²SCAN", "starting_structure": "a calculated one from the Alexandria database"}, "ground_state": {"method": "r²SCAN", "program": "dft", "energy_above_hull_meV_per_atom": 93, "band_gap_eV": 0.0, "magnetic_order": "antiferromagnetic"}, "run_times": {"this_property": ["HSE06 single point with band energies (6 atoms, 243 k-points, bands at 9 k-points, spin-polarised): 26 s on 16 vCPUs (AMD EPYC).", "HSE06 single point (6 atoms, 243 k-points, spin-polarised): 18 s on 16 vCPUs (AMD EPYC).", "Together these used 12 vCPU-minutes."]}}